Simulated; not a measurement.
{"formula": "MgPtZn3", "space_group": "Cmcm", "property": "electric field gradients and quadrupole couplings", "method": {"name": "r²SCAN", "program": "dft", "known_error": "These runs use's own PAW data, which differ from the ground state's."}, "notes": ["The gradients are for atoms at rest. Vzz is the tensor's principal value of largest size. A coupling is the size of eQVzz/h, for the isotope's tabulated quadrupole moment Q (Stone, IAEA, INDC(NDS)-0833, 2021). A site's number counts its element's sites in the structure's order.", "Spin–orbit coupling is left out, which can move the gradients at and beside Pt. In our tests it moved some heavy elements' by next to nothing, and Bi's in Bi₂Se₃ by over half.", "We haven't compared a gradient at Pt with measurement, so the known error doesn't cover it."], "caution": "Some of these results are doubtful; see the notes after them.", "values": {"sites": {"Mg": {"Vzz_1e21_V_per_m2": -2.11, "asymmetry": 0.45, "isotope": "25Mg", "quadrupole_coupling_size_MHz": 10.2, "highest_NQR_line_MHz": 2.93}, "Pt": {"Vzz_1e21_V_per_m2": -11.0, "asymmetry": 0.77, "Vzz_axis": "along b"}, "Zn1": {"Vzz_1e21_V_per_m2": -8.44, "asymmetry": 0.84, "isotope": "67Zn", "quadrupole_coupling_size_MHz": 24.9, "highest_NQR_line_MHz": 6.76}, "Zn2": {"Vzz_1e21_V_per_m2": -4.65, "asymmetry": 0.95, "isotope": "67Zn", "quadrupole_coupling_size_MHz": 13.7, "highest_NQR_line_MHz": 3.65}}}, "structure": {"cell": {"a": 5.205, "b": 12.855, "c": 4.837}, "sites": [["Mg", "4c", 0, 0.4045, 0.25], ["Pt", "4c", 0, 0.8273, 0.25], ["Zn", "4a", 0, 0, 0], ["Zn", "8g", 0.2449, 0.1605, 0.25]], "relaxed_in": "r²SCAN", "starting_structure": "a calculated one from the Alexandria database"}, "ground_state": {"method": "r²SCAN", "program": "dft", "energy_above_hull_meV_per_atom": 105, "magnetic_order": "none"}, "notes_on_the_results": {"notes": ["By Löwdin's projections in the DFT code, Pt's d orbitals hold 9.42 electrons, and dxy + dx²−y² − (dxz + dyz)/2 − dz² is +0.06, with z along the axis of Vzz. These counts move charge from anions to cations, so they compare only between sites with like neighbours, and to about 0.03 electron. A positive imbalance makes Vzz more positive, but uneven p orbitals, which aren't counted, often outweigh it.", "The gradient at Pt is what is left of large parts that cancel.", "At Mg, Zn1 and Zn2, a coarser mesh of k-points may change the gradient by up to a quarter, or by 0.04 × 10²¹ V/m² where it is small.", "Where the asymmetry is near 1, Vzz's sign and axis say little."]}, "run_times": {"this_property": ["r²SCAN single point with electric field gradients (10 atoms, 2,496 k-points): 83 s on 4 vCPUs (Intel Xeon).", "r²SCAN single point with electric field gradients on a coarser k-mesh as a check (10 atoms, 1,152 k-points): 70 s on 4 vCPUs (Intel Xeon).", "r²SCAN single point (10 atoms, 576 k-points): 71 s on 4 vCPUs (Intel Xeon).", "Together these used 15 vCPU-minutes."]}}